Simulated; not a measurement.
{"formula": "Y8Ni", "space_group": "P-62m", "property": "magnetic moments under pressure", "method": {"name": "r²SCAN, from cells of slightly less and more volume with the shape and atoms relaxed, at 0 K", "program": "dft", "known_error": "In our tests of r²SCAN on three strongly magnetic metals, the net moment's fall with pressure was within 12% of the measured one in two of them, but three times too small in YFe₂, and in 29 crystals whose d ln m/d ln V was 1 or more, another meta-GGA found no magnetic order in half, and typically differed by a factor of two in the rest."}, "caution": "Some of these results are doubtful; see the notes after them.", "values": {"log_moment_slope_with_log_volume": 1.31, "hydrostatic_bulk_modulus_GPa": 43.4}, "structure": {"cell": {"a": 9.255, "c": 3.643}, "sites": [["Y", "2c", "1/3", "2/3", 0], ["Y", "3f", 0.2343, 0, 0], ["Y", "3g", 0.6094, 0, 0.5], ["Ni", "1b", 0, 0, 0.5]], "relaxed_in": "r²SCAN", "starting_structure": "a calculated one from the Open Quantum Materials Database"}, "ground_state": {"method": "r²SCAN", "program": "dft", "energy_above_hull_meV_per_atom": 35, "magnetic_order": "antiferromagnetic", "kind_of_order_is_decided_in_this_method": false}, "notes_on_the_results": {"notes": ["With 2% less and more volume (steps of 0.02 in ln V), and the shape and atoms relaxed, in the same magnetic order, the pressure changes by +0.90 and −0.84 GPa, which is a bulk modulus of 43.4 GPa. Each 1% of volume changes a by 0.36% and c by 0.28%.", "The integral of the spin density's size, which is 0.34 μB per atom, changes by −2.72% when squeezed and by +2.50% when stretched, so d ln m/d ln V is 1.31.", "Its elastic constants didn't settle whether the structure is mechanically stable, and these results are for it with its symmetry kept.", "The remaining notes are on the crystal's structure and ground state.", "The magnetic order is undecided, since the lowest states are too close to rank with confidence. DFT often gives a metal weak moments that the real one lacks, so this one's may not be real.", "In its magnetic order, a distortion strains the crystal by up to 0.3% and shifts atoms by up to 0.03 Å, which is averaged out in the structure that is given."]}, "run_times": {"this_property": ["r²SCAN relaxation in a fixed cell, 6 runs (18 atoms, 160 k-points, spin-polarised): from 3.1 min (3 steps) to 7.3 min (4 steps) on 16 vCPUs (AMD EPYC), summing to 28 min."]}}